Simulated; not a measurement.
{"formula": "CoSb2Se4", "space_group": "C2/m", "property": "relaxed structure and formation energy", "method": {"name": "r²SCAN+rVV10", "program": "dft", "known_error": "On layered crystals in our tests, it missed measured formation enthalpies by 0.08 eV per atom and volumes by 1.9% on average. Its competing phases and elements may have used any of our builds. Put on one zero, their energies agreed within 0.13 meV per atom in nine of ten, but about one magnetic run in fifty ended in another state."}, "notes": ["A learned potential took the relaxation's first steps, and DFT finished it. No distortion of lower symmetry was looked for, except any that an order of spins or orbitals brings, so the crystal may be unstable against one.", "The values with spin–orbit coupling rest on a further run, with no atom moved and the spins started along c. All the others leave it out.", "The hull is built from a list of measured and predicted phases of these elements, in the same method. Most of those were relaxed by a learned potential and then loosely by DFT, which in a few left the potential's cell as it was.", "In our tests the cohesive energies of 22 transition metals missed by 0.4 eV per atom on average, and a compound carries its elements' errors in proportion.", "A label such as Co1 counts that element's sites, in the structure's order.", "Our list of phases has no other structure of this formula, so none was compared.", "Its gap is called direct or indirect in the zone of the magnetic cell, which is twice as large as the crystal's primitive cell and folds its bands.", "Without a U, the gap in r²SCAN+rVV10 of a compound with moments on an open d shell can be several times too narrow.", "r²SCAN+rVV10 can choose the wrong magnetic order, or give one to a crystal that really has none."], "structure": {"cell": {"a": 12.669, "b": 3.943, "c": 15.395, "beta": 114.13}, "sites": [["Co", "2a", 0, 0, 0], ["Co", "2d", 0, 0.5, 0.5], ["Sb", "4i", 0.1467, 0, 0.3747], ["Sb", "4i", 0.223, 0, 0.8672], ["Se", "4i", 0.1494, 0, 0.1662], ["Se", "4i", 0.1489, 0, 0.547], ["Se", "4i", 0.3874, 0, 0.0403], ["Se", "4i", 0.4853, 0, 0.3283]], "relaxed_in": "r²SCAN+rVV10", "before_relaxation": {"source": "a guess, made by putting other elements into another crystal's structure, and relaxing or resizing it with learned potentials", "space_group": "C2/m", "cell": {"a": 12.41, "b": 3.881, "c": 15.745, "beta": 112.51}, "sites": [["Co", "2a", 0, 0, 0], ["Co", "2d", 0, 0.5, 0.5], ["Sb", "4i", 0.1535, 0, 0.3739], ["Sb", "4i", 0.2212, 0, 0.8705], ["Se", "4i", 0.1396, 0, 0.1556], ["Se", "4i", 0.1451, 0, 0.5394], ["Se", "4i", 0.3873, 0, 0.0356], ["Se", "4i", 0.489, 0, 0.3419]]}}, "values": {"formation_energy_eV_per_atom": -0.255, "energy_above_hull_meV_per_atom": 59, "cohesive_energy_eV_per_atom": 3.31, "band_gap_eV": 0.46, "gap_is_direct": false, "least_direct_gap_eV": 0.52, "density_g_per_cm3": 5.85, "volume_Å3_per_atom": 25.07, "magnetic_order": "antiferromagnetic", "kind_of_order_is_decided_in_this_method": true, "net_moment_μB_per_formula_unit": 0.0, "formation_energy_with_spin_orbit_eV_per_atom": -0.248, "band_gap_with_spin_orbit_eV": 0.45, "dimensions_of_bonding": 2, "is_polar": false, "nearest_neighbours_Å": {"Co–Se": 2.48, "Sb–Se": 2.63}, "neighbours": {"Co1 and Co2": "6 Se at 2.48 to 2.65 Å [CoSe₆ octahedron, angles 82 to 98°]", "Sb1": "6 Se (3 at 2.64 to 2.72 and 3 at 3.08 to 3.22 Å)", "Sb2": "5 Se (1 at 2.63, 2 at 2.73 and 2 at 3.08 Å) [2 more Se at 3.66 Å]", "Se1": "1 Co at 2.48 Å and 3 Sb (2 at 2.73 and 1 at 3.22 Å)", "Se2 and Se3": "2 Co at 2.62 to 2.65 Å and 3 Sb (1 at 2.63 to 2.64 and 2 at 3.08 Å)", "Se4": "1 Co at 2.57 Å and 2 Sb at 2.72 Å"}, "shortest_distances_of_other_pairs_Å": {"Co–Sb": 3.74, "Co–Co": 3.94, "Sb–Sb": 3.94}, "lowest_mixture_of_other_formulas": [{"formula": "Sb2Se3", "space_group": "Pnma", "share_of_atoms": 0.571, "formation_energy_eV_per_atom": -0.289, "structure_is_from": "the Materials Project"}, {"formula": "CoSe2", "space_group": "Pnnm", "share_of_atoms": 0.257, "formation_energy_eV_per_atom": -0.363, "structure_is_from": "the Materials Project"}, {"formula": "CoSbSe", "space_group": "Pmn2_1", "share_of_atoms": 0.171, "formation_energy_eV_per_atom": -0.326, "structure_is_by_analogy": true}], "energy_above_that_mixture_meV_per_atom": 59}, "notes_on_the_results": {"notes": ["Through its 6 Se, Co1 shares edges with 2 Co and 6 Sb, and corners with 6 Sb. Through its 6 Se, Co2 shares edges with 2 Co and 6 Sb, and corners with 4 Sb. Through its 6 Se, Sb1 shares edges with 3 Co and 4 Sb, and corners with 3 Co and 2 Sb (Sb–Se–Sb 116°). Through its 5 Se, Sb2 shares edges with 3 Co and 4 Sb, and corners with 2 Co and 2 Sb (Sb–Se–Sb 116°).", "The strongest bonds, judged by their lengths, form layers, and the shortest contact between those is Sb–Se at 3.22 Å.", "The formation energy is relative to ferromagnetic fcc Co (lower in r²SCAN+rVV10 than its usual form), rhombohedral Sb and trigonal Se."]}, "run_times": {"relaxation_and_ground_state": ["The learned potential PET-OMat, first guess at the structure, which DFT may not use (14 atoms): 10 s on 4 vCPUs (Intel Xeon).", "r²SCAN+rVV10 single point, 33 runs: from 8 s (14 atoms, 135 k-points, light settings) to 2.9 min (56 atoms, 30 k-points, spin-polarised, light settings) on 16 vCPUs (AMD EPYC), summing to 23 min.", "r²SCAN+rVV10 relaxation, 8 runs (spin-polarised): from 31 s (14 atoms, 120 k-points, 2 steps) to 6.6 min (56 atoms, 36 k-points, 9 steps) on 16 vCPUs (AMD EPYC), summing to 14 min.", "r²SCAN+rVV10 single point with band energies, 4 runs (28 atoms, spin-polarised): from 27 s (24 k-points, bands at 12 k-points) to 99 s (60 k-points, bands at 87 k-points) on 16 vCPUs (AMD EPYC), summing to 4.0 min.", "r²SCAN+rVV10+SOC single point with band energies (28 atoms, 24 k-points, bands at 12 k-points): 2.6 min on 16 vCPUs (AMD EPYC).", "Together these used 12 vCPU-hours."]}}